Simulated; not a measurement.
{"formula": "LiPN2", "space_group": "I-42d", "property": "piezoelectric response", "method": {"name": "r²SCAN, from the Berry phases and stresses of strained cells, the Born charges and the vibrations at Γ, at 0 K", "program": "our DFT code", "known_error": "In our tests of r²SCAN on three crystals like wurtzite, d₃₃ was 2 to 20% from the measured one, and a soft crystal's coefficients, or those whose electrons' and atoms' parts largely cancel, can be much further off."}, "notes": ["The coefficients are the independent ones of one domain, in Voigt's notation, with x along a and y in the plane of a and b. e is for a held strain, and d for a free crystal. Both change sign in the inverted crystal.", "The remaining notes are on the crystal's structure and ground state.", "The gap in r²SCAN is typically 20 to 30% too narrow, by our tests."], "values": {"largest_longitudinal_e_C_per_m2": 0.52, "largest_longitudinal_d_pC_per_N": 2.3, "largest_shear_d_pC_per_N": 9.5, "size_of_hydrostatic_d_pC_per_N": 0.0, "largest_longitudinal_g_mV_m_per_N": 28.5, "largest_thickness_coupling_k2_percent": 0.9, "largest_shear_thickness_coupling_k2_percent": 3.1, "largest_clamped_film_e31f_C_per_m2": 0.97, "largest_harvesting_figure_GPa": 10.3, "e_C_per_m2": {"e14": 0.19, "e36": 0.97}, "d_pC_per_N": {"d14": 1.2, "d36": 9.5}, "elastic_constants_GPa": {"C11": 280, "C12": 22.2, "C13": 123, "C33": 222, "C44": 166, "C66": 102}}, "structure": {"cell": {"a": 4.527, "c": 7.252}, "sites": [["Li", "4a", 0, 0, 0], ["P", "4b", 0, 0, 0.5], ["N", "8d", 0.3314, 0.25, 0.125]], "relaxed_in": "r²SCAN", "starting_structure": "a measured one from the Crystallography Open Database"}, "ground_state": {"method": "r²SCAN", "program": "our DFT code", "energy_above_hull_meV_per_atom": 0, "magnetic_order": "none"}, "repeats": [{"of": "piezoelectricity", "report": ["VASP relaxed the crystal again, and strained it with its atoms held, for the stress, the forces and the Berry phase in r²SCAN. Its vibrations at Γ and Born charges then give the atoms' shifts and what they add. The electronic permittivity, on which k² and g rest in part, is our DFT code's.", "Piezoelectric stress coefficients, with x along a and y in the plane of a and b: e₁₄ = 0.21 and e₃₆ = 0.99 C/m². Strain coefficients, for a free crystal: d₁₄ = 1.3 and d₃₆ = 9.6 pC/N. In the same axes, an inverted copy of the crystal has the opposite signs.", "Elastic constants, with the atoms free and no field: C₁₁ = 287, C₁₂ = 25.6, C₁₃ = 125, C₃₃ = 224, C₄₄ = 168 and C₆₆ = 103 GPa.", "The longitudinal e is largest in size along (x, y, z) = (0.58, 0.58, 0.58), at +0.55 C/m². Of that, −0.57 comes from the electrons with the atoms held, and +1.12 from the atoms' shifts.", "A plate's most nearly longitudinal thickness vibration has a coupling k² of up to 1.0%, with the plate's normal along (x, y, z) = (0.58, 0.58, 0.57). Along it, the static permittivity with the cell held is 8.6, and the stiffness against stretching is 345 GPa. A shear thickness vibration's k² is up to 3.4%, with the normal along (x, y, z) = (0.77, 0.00, 0.64). Its motion is along (x, y, z) = (0.00, 1.00, 0.00), with an e of 0.59 C/m² in size and a stiffness at zero field of 130 GPa. The static permittivity along that normal is 8.8.", "In a film that its substrate holds in the plane, the transverse coefficient e₃₁,f, which is the charge on its faces for a stretch in the plane, is up to 0.99 C/m² in size, with the film's normal along c. With that normal, e₃₁,f is −0.99 C/m² for a stretch along (x, y, z) = (0.71, −0.71, 0.00), against +0.99 for one across that. Of the −0.99, +0.52 comes from the electrons with the atoms held, and −1.51 from the atoms' shifts, to which the vibration at 1002 cm⁻¹ (84% N and 16% P, by kinetic energy) gives −1.06. The harvesting figure e₃₁,f²/ε is up to 11.1 GPa, with the normal along c, where the film's relative permittivity is 10.1.", "In size, the largest longitudinal d is 2.3 pC/N, along (x, y, z) = (0.58, 0.58, 0.58). The largest voltage coefficient g of a plate with electrodes on its faces, which is d over the free crystal's permittivity, both along its normal, is 29.7 mV m/N, along (x, y, z) = (0.60, 0.60, 0.53). The largest shear coefficient of any cut is 9.6 pC/N in size, with the field along c, and the shear in the plane normal to the field. The crystal isn't polar, so an equal pressure on all sides gives no polarisation.", "The repeat of the piezoelectricity took the electronic permittivity from our DFT code, so it doesn't test that."], "run_times": {"this_calculation": ["The learned potential PET-OMat, finite-difference Hessian to precondition DFT's relaxation (8 atoms): 8 s on 4 vCPUs (AMD EPYC).", "Our DFT code, r²SCAN DFPT Γ-point phonons, permittivity and Born charges with their ground state (8 atoms, 5×5×5 k-mesh, further k-points of its own for the field's response): 35 s on 4 vCPUs (Intel Xeon)."]}}], "notes_on_the_results": {"notes": ["The longitudinal e is largest in size along (x, y, z) = (0.58, 0.58, 0.58), at +0.52 C/m². Of that, −0.59 comes from the electrons with the atoms held, and +1.11 from the atoms' shifts.", "A plate's most nearly longitudinal thickness vibration has a coupling k² of up to 0.9%, with the plate's normal along (x, y, z) = (0.58, 0.58, 0.57). Along it, the static permittivity with the cell held is 8.7, and the stiffness against stretching is 339 GPa. A shear thickness vibration's k² is up to 3.1%, with the normal along (x, y, z) = (0.77, 0.00, 0.64). Its motion is along (x, y, z) = (0.00, 1.00, 0.00), with an e of 0.57 C/m² in size and a stiffness at zero field of 128 GPa. The static permittivity along that normal is 8.9.", "In a film that its substrate holds in the plane, the transverse coefficient e₃₁,f, which is the charge on its faces for a stretch in the plane, is up to 0.97 C/m² in size, with the film's normal along c. With that normal, e₃₁,f is −0.97 C/m² for a stretch along (x, y, z) = (0.71, −0.71, 0.00), against +0.97 for one across that. Of the −0.97, +0.54 comes from the electrons with the atoms held, and −1.51 from the atoms' shifts, to which the vibration at 997 cm⁻¹ (84% N and 16% P, by kinetic energy) gives −1.07. The harvesting figure e₃₁,f²/ε is up to 10.3 GPa, with the normal along c, where the film's relative permittivity is 10.2.", "In size, the largest longitudinal d is 2.3 pC/N, along (x, y, z) = (0.58, 0.58, 0.58). The largest voltage coefficient g of a plate with electrodes on its faces, which is d over the free crystal's permittivity, both along its normal, is 28.5 mV m/N, along (x, y, z) = (0.60, 0.60, 0.53). The largest shear coefficient of any cut is 9.5 pC/N in size, with the field along c, and the shear in the plane normal to the field. The crystal isn't polar, so an equal pressure on all sides gives no polarisation."]}, "run_times": {"this_property": ["Our DFT code, r²SCAN DFPT Γ-point phonons, permittivity and Born charges with their ground state (8 atoms, 5×5×5 k-mesh, further k-points of its own for the field's response): 21 s on 4 vCPUs (AMD EPYC).", "Our DFT code, r²SCAN single point with Berry-phase polarisation, 5 runs (8 atoms, 6×6×6 k-mesh): 5 to 8 s each on 4 vCPUs (AMD EPYC), summing to 32 s.", "Together these used 3.5 vCPU-minutes."]}}